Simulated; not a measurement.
{"step": "cyclo[C(CH2CH3)(SiCl)CHCHCHCH]* → (EtCp)* + SiCl*", "abbreviations": {"EtCp": "ethylcyclopentadienyl, C7H9"}, "face": "IrSi(011)", "about": "Part of a network of reactions for the thermal atomic layer deposition of IrSi on itself. The slab was cut from the crystal at rev-vdW-DF2's lattice (a = 5.556, b = 3.295, c = 6.265 Å), and is 7.4 Å thick, with its lowest 50% of atoms held and Si outermost. In rev-vdW-DF2 it had the lowest surface energy, by only 1 to 3%, of 38 endings of 9 low-index faces that aren't polar, each in its smallest cell, at chemical potentials midway between those of the film's equilibria with its two neighbouring solids. In rev-vdW-DF2's tests of this slab with Cl, CO and an adatom, a finer k-mesh than the energies' moved an energy of adsorption by up to 0.03 eV (1.6%), and more held layers by 0.07 eV (4.1%), where the percentages are of those energies' mean size.", "method": "Plane-wave PAW DFT in our DFT code. rev-vdW-DF2 made the structures and vibrations, from starts that learned potentials proposed, and r²SCAN+rVV10, optB88-vdW and RPBE are single points on those structures. optB88-vdW is close kin to rev-vdW-DF2, so their agreement shows little, and RPBE has no dispersion, so it binds large fragments too weakly. A star marks what is adsorbed. Each fragment is alone in its cell on a clean face, where a film that grows is crowded and rough. Energies are electronic, with no zero-point energy unless they say so. The slab is Ir48Si48, with its lowest 48 atoms held, in a cell of 1.57 nm² by 27.5 Å, with a dipole correction. Its k-mesh is 2×2 shifted for structures and 2×2 shifted for energies, which are extrapolated from a Gaussian smearing of 0.2 eV. Each energy had a search for lower electronic states. rev-vdW-DF2's also tested for a magnet, and the other methods have spin only where it found one. Wavenumbers are with the slab held still, so by the reduced mass the stretch of a bond to one of its atoms is too low, by up to about half where that atom is much the lighter. Reactants and products are each at their lowest found, and apart, from runs that aren't among those timed here. Atoms count as bonded within 1.22 times the sum of their covalent radii plus 0.1 Å, and hollows of different stacking aren't told apart.", "search": "The learned potential PET-MAD began 36 scans and 80 guesses with the bonds half made, and refined the lowest, which it also tried at 24 other places. Another learned potential climbed from 32 copies of the lowest tops. DFT tried 4 of the lowest paths, and a lower one may exist. Moves between sites and conformers are taken to be faster than the step. One calculator jumped between all these structures, which is the likely cause of any warning on its trajectory's energy.", "known_errors": ["Against 15 barriers of small molecules on Ru, Rh, Ir and NiAl, derived from measurements (three are those of functionals that match molecular beams, one of them RPBE), the mean absolute error was 0.41 eV (46% of the mean size) in rev-vdW-DF2, 0.50 (55%) in r²SCAN+rVV10, 0.35 (39%) in optB88-vdW and 0.16 (18%) in RPBE. On average rev-vdW-DF2 put the 7 from the gas 0.56 eV (77%) too low, the 5 splittings on the surface 0.29 eV (31%) too low and the 3 recombinations 0.28 eV (22%) too high. In rev-vdW-DF2, 29 differences between them of over 0.2 eV (0.87 on average) were 58% off, and 86% had the right sign. So rev-vdW-DF2 missed our pass mark (0.2 eV and 25%, with differences under 50% off and 85% right in sign). RPBE met it. Trends between faces are barely tested. No measured case had a halogen, a precursor or a large ligand, or was on Mo or a silicide.", "A random 162 steps were searched again on PET-MAD alone, about three times as hard and from another seed. In rev-vdW-DF2 its top was over 0.1 eV lower (about 14% of a typical barrier) in 24, and that much higher in 11. Only 10 of the lower ones were converged saddles that lead to the products, and those were at most 0.5 eV lower.", "As a test of the program alone, VASP made r²SCAN+rVV10 single points on the same structures for 1099 steps of smaller fragments without spin. Its barriers differed from our DFT code's by a mean 0.004 eV (0.6% of their mean size), and by at most 0.03."], "outcome": "The top is a saddle that was converged on DFT's forces, with a negative curvature along its mode. DFT relaxations from its two sides gave the structures before and after it. Those could stop at 0.05 eV/Å, so either may be a shelf and no true minimum.", "top_above_the_reactants_eV": {"rev-vdW-DF2": 0.52, "r²SCAN+rVV10": 0.52, "optB88-vdW": 0.58, "RPBE": 0.39, "range": "0.19 eV, 38% of their mean size (0.06 eV without RPBE)"}, "reaction_energy_eV": {"rev-vdW-DF2": 0.16, "r²SCAN+rVV10": 0.17, "optB88-vdW": 0.12, "RPBE": -0.34, "range": "0.51 eV, 258% of their mean size (0.05 eV without RPBE)", "signs": "differ, but only by RPBE's"}, "rates": {"about": "By transition-state theory, at kT/h over the highest in free energy of the top and the two sides, with no tunnelling, diffusion or count of equivalent paths. Where two fragments meet, a constant is per site, and is to be multiplied by both coverages. The adsorbate's atoms vibrate harmonically on a rigid slab, with imaginary modes and those under 50 cm⁻¹ raised to that, which understates the entropy of what is loosely bound.", "°C": [200, 300, 400], "forward": {"rev-vdW-DF2_zero_point_change_to_the_top_eV": -0.03, "rev-vdW-DF2_prefactor_over_the_top_at_300_°C_per_s": "6.7e+12", "log10_rate_constant_per_s": {"rev-vdW-DF2": [7.6, 8.6, 9.2], "r²SCAN+rVV10": [7.6, 8.6, 9.2], "optB88-vdW": [6.9, 8.0, 8.7], "RPBE": [8.9, 9.7, 10.2], "range": [2.0, 1.7, 1.5], "range_without_RPBE": [0.7, 0.6, 0.5]}}, "backward": {"rev-vdW-DF2_zero_point_change_to_the_top_eV": -0.01, "rev-vdW-DF2_prefactor_over_the_top_at_300_°C_per_s": "6.2e+11", "log10_rate_constant_per_s": {"rev-vdW-DF2": [8.1, 8.7, 9.2], "r²SCAN+rVV10": [8.1, 8.7, 9.2], "optB88-vdW": [6.9, 7.8, 8.4], "RPBE": [4.0, 5.4, 6.3], "range": [4.1, 3.3, 2.9], "range_without_RPBE": [1.2, 0.9, 0.8]}}}, "in_rev-vdW-DF2": {"apart": {"cyclo[C(CH2CH3)(SiCl)CHCHCHCH]*": "Si to 2 Ir; C to 1 Si (×2); C to 1 Ir", "(EtCp)*": "C to 1 Si (×2); C to 1 Ir", "SiCl*": "Si to 3 Ir and 2 Si"}, "along_the_path": {"before": {"eV_against_the_top_on_the_structures_mesh": -0.11, "parting_C8–Si9_Å": 1.99, "bonded": "Si to 2 Ir and 1 Si; C to 1 Si; C to 1 Ir"}, "top": {"eV_against_the_top_on_the_structures_mesh": 0.0, "parting_C8–Si9_Å": 2.38, "bonded": "Si to 2 Ir and 1 Si; C to 1 Si (×2); C to 1 Ir"}, "after": {"eV_against_the_top_on_the_structures_mesh": -0.14, "parting_C8–Si9_Å": 3.42, "bonded": "Si to 3 Ir and 2 Si; C to 1 Si (×2); C to 1 Ir"}}, "at_the_top": {"bonds_to_the_slab_Å": {"Si9–Ir(s)": [2.33, 2.44], "Si9–Si(s)": [2.74], "C11–Si(s)": [1.92], "C13–Ir(s)": [2.19], "C15–Si(s)": [2.0]}, "own_bonds_Å": {"C1–C5": 1.53, "C5–C8": 1.52, "C8–Si9": 2.38, "Si9–Cl10": 2.17, "C8–C11": 1.51, "C11–C13": 1.54, "C13–C15": 1.54, "C8–C17": 1.4, "C15–C17": 1.45}, "bader_charge_e": -0.47, "bader_charges_e": {"C1": 0.02, "C5": 0.06, "C8": -0.17, "Si9": 1.34, "Cl10": -0.71, "C11": -0.59, "C13": -0.1, "C15": -0.49, "C17": -0.04}, "work_function_eV": {"clean": 4.95, "with_it": 4.3}, "d_band_centre_of_the_bonded_atoms_when_clean_eV": -2.12, "largest_move_of_a_slab_atom_Å": 0.26, "wavenumbers_cm-1": "59i 68 79 99 113 153 154 183 200 234 259 266 299 317 414 438 462 586 611 635 738 756 809 837 874 891 919 933 972 1002 1016 1044 1052 1121 1189 1197 1237 1250 1278 1326 1372 1415 1441 1445 1454 2899 2940 2967 2969 2980 2994 3007 3016 3078", "structure_Å": "C1 0.00 0.00 3.46; H2 0.39 0.47 4.38; H3 0.85 -0.24 2.81; H4 -0.62 0.74 2.94; C5 -0.80 -1.25 3.83; H6 -0.15 -1.99 4.31; H7 -1.56 -0.97 4.58; C8 -1.59 -1.91 2.71; Si9 0.03 -2.51 1.08; Cl10 1.37 -3.45 2.50; C11 -2.56 -1.12 1.86; H12 -2.90 -0.18 2.32; C13 -3.68 -2.09 1.46; H14 -4.69 -1.79 1.76; C15 -3.23 -3.47 1.97; H16 -4.00 -4.08 2.47; C17 -2.03 -3.23 2.76; H18 -1.53 -4.01 3.34; Ir(s) -1.14 -3.15 -0.83; Ir(s) 0.50 -0.67 -0.45; Si(s) -1.88 -0.82 0.09; Ir(s) -3.84 -2.18 -0.73; Si(s) -3.03 -4.32 0.18"}}, "run_times": ["a search for a fragment's poses with the learned potential PET-MAD (114 atoms): 718 s on 16 vCPUs (AMD EPYC).", "a search for a step's saddles with the learned potential PET-MAD (114 atoms): 3,662 s on 16 vCPUs (AMD EPYC).", "rev-vdW-DF2 search for a saddle and its ends in our DFT code, with the learned potential PET-MAD choosing the steps, 2 runs (114 atoms): 537 to 1,189 s each on 16 vCPUs (AMD EPYC).", "rev-vdW-DF2 relaxation of a slab in our DFT code (96 atoms): 55 s on 16 vCPUs (AMD EPYC).", "rev-vdW-DF2 single point on a slab in our DFT code, with a search for lower electronic states, 3 runs (96 to 114 atoms): 26 to 367 s each on 16 vCPUs (AMD EPYC, Intel Xeon).", "r²SCAN+rVV10 single point on a slab in our DFT code, with a search for lower electronic states, 2 runs (96 to 114 atoms): 161 to 977 s each on 16 vCPUs (AMD EPYC, Intel Xeon).", "optB88-vdW single point on a slab in our DFT code, with a search for lower electronic states, 2 runs (96 to 114 atoms): 31 to 197 s each on 16 vCPUs (AMD EPYC, Intel Xeon).", "RPBE single point on a slab in our DFT code, with a search for lower electronic states, 2 runs (96 to 114 atoms): 26 to 126 s each on 16 vCPUs (AMD EPYC, Intel Xeon).", "searches for saddles and their ends with a learned potential, and not DFT (114 atoms): 31 s on one shared H100.", "rev-vdW-DF2 force constants of an adsorbate by finite differences in our DFT code, 3 runs (114 atoms): 776 to 970 s each on 16 vCPUs (AMD EPYC)."]}